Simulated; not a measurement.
{"formula": "Y2Pd3", "space_group": "Immm", "property": "relaxed structure and formation energy", "method": {"name": "r²SCAN", "program": "dft", "known_error": "On alloys and other crystals with few anions or none in our tests, it missed measured formation enthalpies by 0.05 eV per atom and volumes by 1.5% on average. Its competing phases and elements may have used any of our builds. Put on one zero, their energies agreed within 0.13 meV per atom in nine of ten, but about one magnetic run in fifty ended in another state."}, "notes": ["A learned potential took the relaxation's first steps, and DFT finished it. No distortion of lower symmetry was looked for, except any that an order of spins or orbitals brings, so the crystal may be unstable against one.", "The hull is built from a list of measured and predicted phases of these elements, in the same method. Most of those were relaxed by a learned potential and then loosely by DFT, which in a few left the potential's cell as it was.", "In our tests the cohesive energies of 22 transition metals missed by 0.4 eV per atom on average, and a compound carries its elements' errors in proportion.", "The states at the Fermi level are averaged over about 0.1 eV.", "A label such as Pd1 counts that element's sites, in the structure's order.", "The formation energy is relative to hcp Y (ferromagnetic in r²SCAN, unlike the real metal; the moments lower that metal by about 40 meV per Y atom) and fcc Pd (ferromagnetic in r²SCAN, unlike the real metal; the moments lower that metal by about 10 meV per Pd atom).", "Our list of phases has no other structure of this formula, so none was compared."], "structure": {"cell": {"a": 4.026, "b": 6.61, "c": 7.746}, "sites": [["Y", "4i", 0, 0, 0.2747], ["Pd", "2b", 0, 0.5, 0.5], ["Pd", "4g", 0, 0.2964, 0]], "relaxed_in": "r²SCAN", "before_relaxation": {"source": "a calculated one from the Alexandria database", "space_group": "Immm", "cell": {"a": 4.04, "b": 6.674, "c": 7.814}, "sites": [["Y", "4i", 0, 0, 0.2754], ["Pd", "2b", 0, 0.5, 0.5], ["Pd", "4g", 0, 0.2968, 0]]}}, "values": {"formation_energy_eV_per_atom": -0.882, "energy_above_hull_meV_per_atom": 49, "cohesive_energy_eV_per_atom": 4.99, "band_gap_eV": 0.0, "states_at_fermi_level_per_eV_per_atom": 0.53, "unenhanced_sommerfeld_coefficient_mJ_per_K2_per_mol_of_atoms": 1.25, "density_g_per_cm3": 8.01, "volume_Å3_per_atom": 20.61, "magnetic_order": "none", "dimensions_of_bonding": 3, "is_polar": false, "nearest_neighbours_Å": {"Pd–Pd": 2.69, "Y–Pd": 2.89}, "neighbours": {"Y": "8 Pd (2 at 2.89, 2 at 2.93 and 4 at 2.98 Å) and 1 Y at 3.49 Å", "Pd1": "4 Pd at 2.81 Å and 4 Y at 2.93 Å", "Pd2": "3 Pd (1 at 2.69 and 2 at 2.81 Å) and 6 Y (2 at 2.89 and 4 at 2.98 Å)"}, "lowest_mixture_of_other_formulas": [{"formula": "Y3Pd5", "space_group": "Cmcm", "share_of_atoms": 0.533, "formation_energy_eV_per_atom": -0.93, "structure_is_from": "Alexandria"}, {"formula": "Y3Pd4", "space_group": "R-3", "share_of_atoms": 0.467, "formation_energy_eV_per_atom": -0.933, "structure_is_from": "the Materials Project"}], "energy_above_that_mixture_meV_per_atom": 49}, "notes_on_the_results": {"notes": ["The relaxed crystal is itself among the listed phases, one from Alexandria.", "No lower state came from starting with parallel or opposed spins."]}, "run_times": {"relaxation_and_ground_state": ["The learned potential PET-MAD, first guess at the structure, which DFT may not use (5 atoms): 10 s on 4 vCPUs (Intel Xeon).", "r²SCAN single point, 9 runs: from 8 s (5 atoms, 360 k-points, light settings) to 23 s (10 atoms, 180 k-points, spin-polarised, light settings) on 4 vCPUs (AMD EPYC), summing to 2.1 min.", "r²SCAN single point, 2 runs (10 atoms, 180 k-points, spin-polarised, light settings): 11 to 12 s each on 16 vCPUs (AMD EPYC).", "r²SCAN relaxation (5 atoms, 360 k-points, 5 steps): 17 s on 4 vCPUs (AMD EPYC).", "r²SCAN relaxation (5 atoms, 1,008 k-points, 5 steps): 11 s on 16 vCPUs (AMD EPYC).", "r²SCAN single point with band energies (5 atoms, 500 k-points, bands at 356 k-points): 19 s on 4 vCPUs (AMD EPYC).", "Together these used 21 vCPU-minutes."]}}